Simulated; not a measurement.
{"property": "core-level binding energies and their shifts (XPS)", "surface": "bare NiSi(010), in the setting Pnma, whose b is the shortest axis", "species": "MoF6 (molybdenum hexafluoride), after a reaction on the surface. It is split into F4Mo (bonded to the surface's Ni and Si) and 2 × F (bonded to the surface's Si). Within the adsorbate 2 Mo–F bonds opened.", "structure_from": "r²SCAN+rVV10 in our DFT code relaxed it, after a search with a learned potential. That search was for the whole adsorbate and met this product on the way, so other products may lie lower, and the barrier to it wasn't calculated. In that functional it lies at -3.68 eV from the clean slab and the free adsorbate.", "series": ["Core levels of the products of the adsorption of compounds of Mo on bare NiSi(010), in the setting Pnma, whose b is the shortest axis, changing the ligands", "Core levels of the products of the adsorption of the compounds MF6 on bare NiSi(010), in the setting Pnma, whose b is the shortest axis, changing the central atom M", "Core levels of the products of the adsorption of MoF6 on bare silicides and aluminides, changing the compound"], "slab": "The slab was cut from the bulk crystal, with 5 atomic layers. The lowest 2 are held at the bulk's places. Here its cell has 40 Ni, 40 Si, Mo and 6 F in all, on 1.13 nm², which makes 0.89 of the added species per nm². This five-layer slab takes a (1×2) distortion of up to 0.5 Å, which is calculated and not a measured one, and an adsorbate can change it. The clean face is metastable, as a rearranged form of a slab of 80 atoms lies about 0.1 eV lower in r²SCAN+rVV10.", "definition": "A binding energy is the energy that takes one electron out of that atom's core shell, with the other electrons relaxed and the nuclei held, as in the main line of an X-ray photoelectron spectrum (XPS). It counts from the Fermi level. For a shift from a gas, the clean face's work function is added. A shift is this line less the other, so that a positive one is a higher binding energy. Its initial-state part is the change in the depth of the shell's Kohn–Sham level without a hole, and its final-state part is the rest, which is negative where the hole is better screened. Satellites, multiplets and vibrations are left out.", "method": "Plane-wave PAW DFT in VASP 6.6.1, in r²SCAN, RPBE and PBEsol, all on that one structure, with a cutoff of 450 eV, real-space projectors, Gaussian smearing of 0.15 eV, a shifted 3×3 mesh, and the Coulomb kernel cut off across the vacuum. The PAW files are Ni, Si_GW, Mo_sv and F. Each energy is the difference of two self-consistent total energies, with and without the hole (ΔSCF). The hole is spherical and has no spin, and the rest of the core is frozen. The runs have no spin. The electron goes to the Fermi level. Our own classical correction, for a charge and its mirror image with the calculated dipole, takes out the repulsion of the hole's periodic images. Charges are Bader's, from critic2, and count the hole's own. They're only a rough guide to a shift, since a hole makes its atom's basin swell, and the border between two atoms of one element moves easily. So a species' gain of Bader electrons overstates what the hole draws from the slab, most of all where its atom is bonded to the surface. A bond here is a distance within about 0.4 Å of the sum of two covalent radii.", "scale": "The calculation gives only differences, so each functional is made to match one measured line of each element, which no shift depends on: Mo 3d5/2 at 227.9 eV from the Fermi level in molybdenum (as given by the X-Ray Data Booklet); F 1s at 694.31 eV in HF gas (as given by Beach, 1985); Si 2p3/2 at 107.1 eV in SiH4 gas (our estimate from the 107.3 eV that Ozaki et al., 2016 give for Si 2p, which we take for the doublet's centre); Ni 2p3/2 at 852.8 eV from the Fermi level in NiAl (as given by Hsu et al., 1988).", "known_errors": "Our lab check was on faces of metals, clean and with atoms or small molecules. r²SCAN missed 19 measured shifts of the substrate's own top atoms by 0.07 eV on average, or 20% of their mean size (RPBE by 0.06 eV and PBEsol by 0.06 eV), and by 0.1 at most, and had the right sign in 15 of the 15 of 0.2 eV or more. It missed 34 binding energies by 0.20 eV on average, or 0.05% (RPBE by 0.26 eV and PBEsol by 0.27 eV), and by 0.7 at most. In a change of those from one species or surface to another it missed by 0.29 eV, or 23% of the changes' mean size. That met our own marks. It had no case like this one, with such a species on this sort of substrate, so these values' errors may be larger. A transition metal's own line in a compound is less sure: r²SCAN missed 6 measured shifts of Ti, Cr, Fe and Co between gases by 0.45 eV on average, or 18% (HSE06 by 0.30 eV). The scale of Mo and Ni is set in a metallic crystal, and carries over to other materials less well. On such scales r²SCAN's binding energies of gases were off from measurements by -0.1 to +0.1 eV for Sn, -1.2 to -0.3 eV for Ti, -1.1 to -0.3 eV for Cr, +0.3 to +0.4 eV for Fe and +0.2 to +0.9 eV for Co (at most 0.3%), and no other element was tested. A distance between such a line and another element's has that error too, and shifts between like compounds should be surer. On the molecules by which we chose the PAW files, r²SCAN's shifts differed on average from those of all-electron PySCF, whose whole core relaxes, by 0.17 eV for Mo (3%; 4 molecules; 0.04 eV in the final-state part alone), 0.03 eV for F (3%; 8 molecules; 0.01 eV in the final-state part alone), 0.18 eV for Si (7%; 6 molecules; 0.11 eV in the final-state part alone) and 0.08 eV for Ni (8%; 3 molecules; 0.23 eV in the final-state part alone). In tests on Al, Cu or Ru, a line moved by 0.02 eV on average and 0.07 at most with the holes twice as far apart, at the same coverage (6 holes, in PBEsol); by 0.01 eV on average and 0.02 at most with a finer k-mesh (6 holes, in PBEsol); by 0.04 eV on average and 0.14 at most with a cutoff of 600 eV and exact projectors (6 holes, in r²SCAN). At the top of a tall species the holes' distance moved one by 0.11 eV. No thicker slab of a metal was tested. No shift of a surface species from a free molecule was checked against measurements, and such a one also has the error of the face's vacuum level. The lines are for this coverage, and include the field of the species in the other cells. In three PBEsol tests outside metals, a quarter of the coverage moved a line by 0.14 to 0.37 eV, or 14 to 27% of the species' change to the vacuum level. A line also depends on its structure: bonds 0.02 Å shorter moved one molecule's Hf 4f by 0.22 eV.", "substrate": {"about": "Its own lines are of a hole in a supercell of 96 atoms of the bulk crystal, at the slab's calculated lattice. The scales' crystals have lattices of their own, so even a pure metal's line can differ a little from the one that sets its scale.", "binding_energy_eV": {"Ni 2p3/2": {"r²SCAN": 853.74, "RPBE": 853.68, "PBEsol": 853.66}, "Si 2p3/2": {"r²SCAN": 99.57, "RPBE": 99.68, "PBEsol": 99.77}}, "clean_face's_work_function_eV": {"r²SCAN": 4.72, "RPBE": 4.54, "PBEsol": 4.73}, "work_function_with_the_species_in_r²SCAN_eV": 5.66}, "lines": [{"line": "Mo 3d5/2", "atom": "Mo1", "which_is": "Mo in F5Mo, bonded to 5 F, and to Si and Ni of the surface", "atoms_like_it_with_itself": 1, "bond_lengths_ang": {"F": [1.85, 1.85, 1.93, 2.21, 2.39], "surface Si": [2.51], "surface Ni": [2.78]}, "height_over_the_clean_face's_outermost_heavy_atom_ang": 1.9, "binding_energy_eV": {"r²SCAN": 229.31, "RPBE": 229.22, "PBEsol": 229.25}, "shifts": [{"from": "free MoF6's Mo bonded to 6 F", "eV": {"r²SCAN": -9.65, "RPBE": -9.17, "PBEsol": -8.93}, "initial-state_part_in_r²SCAN_eV": -4.77, "final-state_part_in_r²SCAN_eV": -4.88}], "in_r²SCAN": {"bader_charge_without_and_with_the_hole_e": [1.93, 1.53], "species'_gain_of_bader_electrons_with_the_hole": 1.28, "correction_for_the_hole's_images_already_included_eV": -0.01}}, {"line": "F 1s", "atom": "F2", "which_is": "F in F5Mo, bonded to Mo, and to Si of the surface", "atoms_like_it_with_itself": 2, "bond_lengths_ang": {"Mo": [2.21], "surface Si": [1.73]}, "height_over_the_clean_face's_outermost_heavy_atom_ang": 1.8, "binding_energy_eV": {"r²SCAN": 685.07, "RPBE": 685.01, "PBEsol": 685.12}, "shifts": [{"from": "free MoF6's F bonded to Mo", "eV": {"r²SCAN": -3.35, "RPBE": -3.33, "PBEsol": -3.24}, "initial-state_part_in_r²SCAN_eV": -0.94, "final-state_part_in_r²SCAN_eV": -2.41}], "in_r²SCAN": {"bader_charge_without_and_with_the_hole_e": [-0.83, -0.1], "species'_gain_of_bader_electrons_with_the_hole": 0.49, "range_of_the_like_atoms'_initial-state_shifts_from_this_one_eV": [0.0, 0.15], "correction_for_the_hole's_images_already_included_eV": -0.01}}, {"line": "F 1s", "atom": "F3", "which_is": "F, bonded to Si of the surface", "atoms_like_it_with_itself": 1, "bond_lengths_ang": {"surface Si": [1.6]}, "height_over_the_clean_face's_outermost_heavy_atom_ang": 1.5, "binding_energy_eV": {"r²SCAN": 685.01, "RPBE": 684.96, "PBEsol": 685.04}, "shifts": [{"from": "free MoF6's F bonded to Mo", "eV": {"r²SCAN": -3.41, "RPBE": -3.38, "PBEsol": -3.33}, "initial-state_part_in_r²SCAN_eV": -1.7, "final-state_part_in_r²SCAN_eV": -1.71}], "in_r²SCAN": {"bader_charge_without_and_with_the_hole_e": [-0.85, -0.07], "species'_gain_of_bader_electrons_with_the_hole": 0.34, "correction_for_the_hole's_images_already_included_eV": -0.01}}, {"line": "F 1s", "atom": "F4", "which_is": "F in F5Mo, bonded to Mo, and to Ni of the surface", "atoms_like_it_with_itself": 1, "bond_lengths_ang": {"Mo": [1.93], "surface Ni": [2.06]}, "height_over_the_clean_face's_outermost_heavy_atom_ang": 2.2, "binding_energy_eV": {"r²SCAN": 683.94, "RPBE": 683.98, "PBEsol": 684.11}, "shifts": [{"from": "free MoF6's F bonded to Mo", "eV": {"r²SCAN": -4.48, "RPBE": -4.36, "PBEsol": -4.25}, "initial-state_part_in_r²SCAN_eV": -1.48, "final-state_part_in_r²SCAN_eV": -3.0}], "in_r²SCAN": {"bader_charge_without_and_with_the_hole_e": [-0.63, -0.02], "species'_gain_of_bader_electrons_with_the_hole": 0.7, "correction_for_the_hole's_images_already_included_eV": -0.01}}, {"line": "F 1s", "atom": "F5", "which_is": "F in F5Mo, bonded to Mo", "atoms_like_it_with_itself": 2, "bond_lengths_ang": {"Mo": [1.85]}, "height_over_the_clean_face's_outermost_heavy_atom_ang": 3.4, "binding_energy_eV": {"r²SCAN": 683.54, "RPBE": 683.6, "PBEsol": 683.7}, "shifts": [{"from": "free MoF6's F bonded to Mo", "eV": {"r²SCAN": -4.88, "RPBE": -4.75, "PBEsol": -4.67}, "initial-state_part_in_r²SCAN_eV": -2.06, "final-state_part_in_r²SCAN_eV": -2.82}], "in_r²SCAN": {"bader_charge_without_and_with_the_hole_e": [-0.56, 0.03], "species'_gain_of_bader_electrons_with_the_hole": 0.86, "range_of_the_like_atoms'_initial-state_shifts_from_this_one_eV": [0.0, 0.32], "correction_for_the_hole's_images_already_included_eV": -0.06}}, {"line": "Si 2p3/2", "atom": "Si6", "which_is": "surface Si bonded to 4 Ni and Si, and to F and Mo of the species", "atoms_like_it_with_itself": 1, "bond_lengths_ang": {"Ni": [2.3, 2.36, 2.36, 2.42], "Si": [2.6], "species F": [1.73], "species Mo": [2.51]}, "height_over_the_clean_face's_outermost_heavy_atom_ang": 0.1, "binding_energy_eV": {"r²SCAN": 99.95, "RPBE": 99.99, "PBEsol": 100.06}, "shifts": [{"from": "the substrate's own line", "eV": {"r²SCAN": 0.38, "RPBE": 0.31, "PBEsol": 0.3}, "initial-state_part_in_r²SCAN_eV": 0.19, "final-state_part_in_r²SCAN_eV": 0.19}], "in_r²SCAN": {"bader_charge_without_and_with_the_hole_e": [0.89, 0.21], "correction_for_the_hole's_images_already_included_eV": 0.0}}, {"line": "Ni 2p3/2", "atom": "Ni7", "which_is": "surface Ni bonded to 4 Si, and to F of the species", "atoms_like_it_with_itself": 1, "bond_lengths_ang": {"Si": [2.28, 2.29, 2.3, 2.42], "species F": [2.06]}, "height_over_the_clean_face's_outermost_heavy_atom_ang": 0.2, "binding_energy_eV": {"r²SCAN": 853.11, "RPBE": 853.05, "PBEsol": 853.06}, "shifts": [{"from": "the substrate's own line", "eV": {"r²SCAN": -0.63, "RPBE": -0.62, "PBEsol": -0.6}, "initial-state_part_in_r²SCAN_eV": -0.51, "final-state_part_in_r²SCAN_eV": -0.12}], "in_r²SCAN": {"bader_charge_without_and_with_the_hole_e": [-0.33, 0.01], "correction_for_the_hole's_images_already_included_eV": 0.0}}, {"line": "Ni 2p3/2", "atom": "Ni8", "which_is": "surface Ni bonded to 4 Si, and to Mo of the species", "atoms_like_it_with_itself": 1, "bond_lengths_ang": {"Si": [2.28, 2.3, 2.34, 2.42], "species Mo": [2.78]}, "height_over_the_clean_face's_outermost_heavy_atom_ang": -0.1, "binding_energy_eV": {"r²SCAN": 852.89, "RPBE": 852.85, "PBEsol": 852.85}, "shifts": [{"from": "the substrate's own line", "eV": {"r²SCAN": -0.85, "RPBE": -0.83, "PBEsol": -0.81}, "initial-state_part_in_r²SCAN_eV": -0.79, "final-state_part_in_r²SCAN_eV": -0.06}], "in_r²SCAN": {"bader_charge_without_and_with_the_hole_e": [-0.31, 0.03], "correction_for_the_hole's_images_already_included_eV": 0.0}}, {"line": "Si 2p3/2", "atom": "Si9", "which_is": "surface Si bonded to 4 Ni and Si, and to F of the species", "atoms_like_it_with_itself": 2, "bond_lengths_ang": {"Ni": [2.3, 2.36, 2.4, 2.42], "Si": [2.47], "species F": [1.6]}, "height_over_the_clean_face's_outermost_heavy_atom_ang": 0.1, "binding_energy_eV": {"r²SCAN": 100.11, "RPBE": 100.17, "PBEsol": 100.26}, "shifts": [{"from": "the substrate's own line", "eV": {"r²SCAN": 0.54, "RPBE": 0.49, "PBEsol": 0.49}, "initial-state_part_in_r²SCAN_eV": 0.28, "final-state_part_in_r²SCAN_eV": 0.26}], "in_r²SCAN": {"bader_charge_without_and_with_the_hole_e": [1.1, 0.46], "range_of_the_like_atoms'_initial-state_shifts_from_this_one_eV": [0.0, 0.09], "correction_for_the_hole's_images_already_included_eV": 0.0}}], "agreement_of_the_functionals": {"shifts_whose_sign_they_agree_on": 9, "shifts_whose_sign_they_disagree_on": 0, "their_mean_span": "0.17 eV, or 6% of the shifts' mean size"}, "clean_face's_top_atoms'_binding_energies_in_r²SCAN_eV": ["Si bonded to 4 Ni and Si, 0.0 Å deep: 98.99", "Ni bonded to 4 Si, 0.0 Å deep: 852.90", "Si bonded to 5 Ni, 0.0 Å deep: 99.49", "Ni bonded to 5 Si, 0.1 Å deep: 852.82", "Ni bonded to 6 Si, 1.4 Å deep: 853.49", "Si bonded to 6 Ni and Si, 1.7 Å deep: 99.35", "Ni bonded to 6 Si, 2.0 Å deep: 853.55"], "structure": {"about": "In Å, with z along the outward normal. The atoms with lines are numbered, and the rest of the species and the slab's nearest atoms follow.", "cell_ang": [[10.179, 0.0, 0.0], [0.0, 11.095, 0.0], [0.0, 0.0, 21.0]], "atoms": ["Mo1 0.00 0.00 0.00", "F2 -2.00 0.93 -0.15", "F3 3.79 1.07 -0.42", "F4 1.76 -0.75 0.27", "F5 -0.05 1.09 1.50", "Si6 -1.69 0.50 -1.80", "Ni7 1.68 -1.01 -1.77", "Ni8 -0.78 -1.74 -2.03", "Si9 3.47 0.43 -1.86", "F -0.77 -1.50 0.76", "F 1.06 2.09 -0.47", "Si 0.85 2.98 -1.87", "Si 0.27 -0.20 -3.36", "Si -2.39 -2.04 -3.63", "Si 2.63 -2.03 -3.59", "Ni -3.39 -1.04 -1.98", "Si 0.95 -3.32 -1.97", "Ni -0.70 2.01 -3.32", "Ni -3.24 1.43 -3.30", "Ni 4.28 -1.76 -2.11", "Ni 4.39 2.03 -3.39", "Ni 1.87 1.42 -3.38", "Si 5.30 -0.16 -3.40", "Ni -0.69 -3.48 -3.87", "Si -1.51 -4.41 -1.93", "Ni -0.79 -1.29 -5.17", "Si 3.44 0.88 -5.16", "Si -4.22 3.09 -1.97", "Si -1.64 0.90 -5.12", "Ni -0.82 4.47 -1.96", "Ni 1.76 -0.62 -5.19", "Ni 1.72 5.21 -2.05", "Si -2.31 3.64 -3.41", "Si 2.75 3.62 -3.36"]}, "run_times": ["the ground state of a slab in VASP, in PBEsol and then RPBE and then r²SCAN (87 atoms): 1,611 s on 16 vCPUs (AMD EPYC).", "a core hole of a slab in VASP, in PBEsol and then RPBE and then r²SCAN, 9 runs (87 atoms): 1,261 to 4,676 s each on 16 vCPUs (AMD EPYC, Intel Xeon)."]}